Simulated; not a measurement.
{"formula": "Er2S3", "space_group": "P2_1/m", "property": "relaxed structure and ground state", "method": {"name": "OFR2", "program": "VASP 6.6.1", "in_general": "The crystal is relaxed with density functional theory in VASP, a plane-wave PAW code, using OFR2, a meta-GGA functional that takes the density's Laplacian in place of the orbitals' kinetic energy, with spin. DFT starts from a learned potential's guess (PET-MAD or PET-OMat) where that lies near the starting structure, and from the starting structure too where the guess goes far. A few collinear magnetic orders are tried wherever a moment survives, and the relaxation keeps the starting symmetry unless such an order lowers it. All this is at 0 K, for perfectly ordered crystals, without zero-point energy, spin–orbit coupling, a Hubbard U or long-range dispersion forces. VASP gives the energies, forces and stresses, and our own optimiser moves the atoms and the cell, with the stress corrected for the finite cutoff. In our tests 14 of 17 magnets with up to four atoms gave a result, for 4 to 38 core-hours each, and most larger ones hadn't after three hours on 16 CPUs. Its stress missed its energy's slope by enough to move the volumes of elemental H, Mn and Fe by 4 to 5%, and its forces on Zr were noisy by up to 0.08 eV/Å. Two elements that it doesn't take here converged in it to energies that seem too low by over 0.1 eV per atom, and a compound could do the same.", "caveats": ["Holding 4f in the core can leave false steps in formation energy against La and Lu, which keep it in the valence. We haven't measured them in OFR2. A frozen 4f shell overstates the lanthanides' contraction. In our r²SCAN tests against measured cells, insulators' volumes were typically 2% too large with Pr or Nd and 1 to 2% too small with Dy to Tm, against 0.5% too large with Y, La or Lu.", "In our tests this functional took one or more elements, which it isn't run on, to energies that seem too low by over 0.1 eV per atom. A compound could do the same.", "Our PAW files hold the 4f electrons of Er in the core, as those of a trivalent ion, so its 4f moments and levels are left out unless a method treats that shell by name."]}, "notes": ["Er is calculated as trivalent, with its 4f electrons held in the core, so their moment and levels are left out.", "Holding 4f in the core can leave false steps in formation energy against La and Lu, which keep it in the valence. We haven't measured them in OFR2. A frozen 4f shell overstates the lanthanides' contraction. In our r²SCAN tests against measured cells, insulators' volumes were typically 2% too large with Pr or Nd and 1 to 2% too small with Dy to Tm, against 0.5% too large with Y, La or Lu."], "values": {"volume_Å3_per_atom": 22.5, "density_g_per_cm3": 6.36, "formation_energy_eV_per_atom": -2.234, "band_gap_eV": 1.5, "least_direct_gap_eV": 1.5, "magnetic_order_without_4f_moments": "none"}, "structure": {"cell": {"a": 10.006, "b": 3.937, "c": 17.33, "beta": 98.65}, "sites": [["Er", "2e", 0.0143, 0.25, 0.1009], ["Er", "2e", 0.3107, 0.25, 0.4789], ["Er", "2e", 0.3117, 0.25, 0.7793], ["Er", "2e", 0.376, 0.25, 0.0701], ["Er", "2e", 0.6694, 0.25, 0.7186], ["Er", "2e", 0.9506, 0.25, 0.3849], ["S", "2e", 0.1331, 0.25, 0.9684], ["S", "2e", 0.1803, 0.25, 0.3178], ["S", "2e", 0.233, 0.25, 0.6267], ["S", "2e", 0.4464, 0.25, 0.9248], ["S", "2e", 0.4935, 0.25, 0.2322], ["S", "2e", 0.5475, 0.25, 0.5761], ["S", "2e", 0.7887, 0.25, 0.869], ["S", "2e", 0.864, 0.25, 0.2183], ["S", "2e", 0.8853, 0.25, 0.5329]], "relaxed_in": "OFR2", "starting_structure": "a measured one from the Crystallography Open Database", "before_relaxation": {"space_group": "P2_1/m", "cell": {"a": 10.072, "b": 3.976, "c": 17.389, "beta": 98.66}, "sites": [["Er", "2e", 0.0132, 0.25, 0.1014], ["Er", "2e", 0.311, 0.25, 0.4794], ["Er", "2e", 0.313, 0.25, 0.7796], ["Er", "2e", 0.3755, 0.25, 0.07], ["Er", "2e", 0.6705, 0.25, 0.7188], ["Er", "2e", 0.9508, 0.25, 0.3849], ["S", "2e", 0.1331, 0.25, 0.9685], ["S", "2e", 0.1795, 0.25, 0.3171], ["S", "2e", 0.2321, 0.25, 0.6269], ["S", "2e", 0.4474, 0.25, 0.9244], ["S", "2e", 0.4925, 0.25, 0.2323], ["S", "2e", 0.5481, 0.25, 0.5762], ["S", "2e", 0.7892, 0.25, 0.8688], ["S", "2e", 0.863, 0.25, 0.2176], ["S", "2e", 0.8847, 0.25, 0.5335]]}}, "measured": ["Measured at an unlisted temperature: a = 10.072 Å, b = 3.976 Å, c = 17.389 Å and β = 98.66° (Journal of Alloys and Compounds 323, 91, 2001; COD 1526828). The relaxed volume is 2.0% smaller. In the measured cell, the relaxed fractional coordinates put every atom within 0.02 Å of its measured place."], "notes_on_the_results": {"notes": ["Relaxed Er₂S₃: space group P2_1/m, 30 atoms in the primitive cell, 22.50 Å³ per atom, 6.36 g/cm³", "Neighbours: Er1 and Er3 have 6 S at 2.64 to 2.80 Å [ErS₆ octahedron, angles 77 to 109°]. Er2, Er4 and Er6 have 7 S at 2.64 to 2.90 Å. Er5 has 6 S at 2.58 to 2.77 Å [ErS₆ octahedron, angles 84 to 98°]. S1, S2, S3 and S8 have 4 Er at 2.61 to 2.90 Å. S4 and S6 have 4 Er at 2.58 to 2.72 Å. S5 and S7 have 5 Er at 2.70 to 2.88 Å. S9 has 5 Er (1 at 2.74, 2 at 2.76 and 2 at 2.81 Å). The shortest Er–Er distance is 3.72 Å.", "Formation energy: −2.234 eV per atom, from hcp Er (space group P6_3/mmc) and orthorhombic S₈ (space group Fddd).", "Magnetism: no moments survive from a start with parallel spins. Er's 4f moment is left out, since its 4f electrons are held in the core.", "Band gap (OFR2): 1.50 eV, direct, at Γ."]}, "run_times": {"this_calculation": ["The learned potential PET-OMat, first guess at the structure, which DFT may not use (30 atoms): 8 s on 4 vCPUs (Intel Xeon).", "VASP, OFR2 single point, 2 runs (30 atoms): 4.0 min (8 k-points, spin-polarised, light settings) and 4.2 min (30 k-points) on 16 vCPUs (AMD EPYC).", "The learned potential PET-OMat, finite-difference Hessian to precondition DFT's relaxation (30 atoms): 10 s on 4 vCPUs (Intel Xeon).", "VASP, OFR2 relaxation (30 atoms, 8 k-points, 3 steps): 7.0 min on 16 vCPUs (AMD EPYC).", "VASP, OFR2 single point with band energies (30 atoms, 16 k-points, bands at 57 k-points): 11 min on 16 vCPUs (AMD EPYC).", "Together these used 7.0 vCPU-hours."]}}